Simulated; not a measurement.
{"formula": "CaZn2Sn2", "space_group": "P4/nmm", "property": "relaxed structure and formation energy", "method": {"name": "r²SCAN", "program": "dft", "known_error": "On alloys and other crystals with few anions or none in our tests, it missed measured formation enthalpies by 0.05 eV per atom and volumes by 1.5% on average. Its competing phases and elements may have used any of our builds. Put on one zero, their energies agreed within 0.13 meV per atom in nine of ten, but about one magnetic run in fifty ended in another state."}, "notes": ["A learned potential took the relaxation's first steps, and DFT finished it. No distortion of lower symmetry was looked for, except any that an order of spins or orbitals brings, so the crystal may be unstable against one.", "The values with spin–orbit coupling rest on a further run, with no atom moved. All the others leave it out.", "The hull is built from a list of measured and predicted phases of these elements, in the same method. Most of those were relaxed by a learned potential and then loosely by DFT, which in a few left the potential's cell as it was.", "The states at the Fermi level are averaged over about 0.1 eV.", "A label such as Zn1 counts that element's sites, in the structure's order.", "The formation energy is relative to fcc Ca, hcp Zn and grey Sn.", "r²SCAN puts grey tin, the reference for Sn, about 0.1 eV per atom too far below white tin, the metal (against the real difference in Mehl et al., arXiv:2010.07168). So a metal's formation energy can be about 0.1 eV too high for each Sn atom, as our fit to measured intermetallics also finds, with a wide scatter. That changes its energy above the hull only where elemental Sn is a competing phase."], "structure": {"origin_choice": 2, "cell": {"a": 4.543, "c": 11.314}, "sites": [["Ca", "2c", 0.25, 0.25, 0.2415], ["Zn", "2a", 0.75, 0.25, 0], ["Zn", "2c", 0.25, 0.25, 0.6389], ["Sn", "2b", 0.75, 0.25, 0.5], ["Sn", "2c", 0.25, 0.25, 0.8654]], "relaxed_in": "r²SCAN", "before_relaxation": {"source": "a calculated one from the Alexandria database", "space_group": "P4/nmm", "origin_choice": 2, "cell": {"a": 4.61, "c": 11.362}, "sites": [["Ca", "2c", 0.25, 0.25, 0.2402], ["Zn", "2a", 0.75, 0.25, 0], ["Zn", "2c", 0.25, 0.25, 0.6388], ["Sn", "2b", 0.75, 0.25, 0.5], ["Sn", "2c", 0.25, 0.25, 0.8671]]}}, "values": {"formation_energy_eV_per_atom": -0.31, "energy_above_hull_meV_per_atom": 60, "cohesive_energy_eV_per_atom": 2.62, "band_gap_eV": 0.0, "states_at_fermi_level_per_eV_per_atom": 0.2, "unenhanced_sommerfeld_coefficient_mJ_per_K2_per_mol_of_atoms": 0.46, "density_g_per_cm3": 5.81, "volume_Å3_per_atom": 23.35, "magnetic_order": "none", "formation_energy_with_spin_orbit_eV_per_atom": -0.31, "band_gap_with_spin_orbit_eV": 0.0, "states_at_fermi_level_with_spin_orbit_per_eV_per_atom": 0.2, "dimensions_of_bonding": 3, "is_polar": false, "nearest_neighbours_Å": {"Zn–Sn": 2.56, "Ca–Sn": 3.43}, "neighbours": {"Ca": "8 Sn (4 at 3.43 and 4 at 3.70 Å) and 8 Zn (4 at 3.49 and 4 at 3.55 Å) [1 more Sn at 4.26 Å]", "Zn1": "4 Sn at 2.73 Å, 4 Zn at 3.21 Å and 4 Ca at 3.55 Å", "Zn2": "5 Sn (1 at 2.56 and 4 at 2.76 Å) and 4 Ca at 3.49 Å", "Sn1": "4 Zn at 2.76 Å, 4 Sn at 3.21 Å and 4 Ca at 3.70 Å [distorted cuboctahedron]", "Sn2": "5 Zn (1 at 2.56 and 4 at 2.73 Å) and 4 Ca at 3.43 Å"}, "lowest_mixture_of_other_formulas": [{"formula": "CaZnSn", "space_group": "P6_3mc", "share_of_atoms": 0.549, "formation_energy_eV_per_atom": -0.59, "structure_is_from": "the Materials Project"}, {"formula": "Ca4Zn51", "space_group": "R-3", "share_of_atoms": 0.234, "formation_energy_eV_per_atom": -0.196, "structure_is_from": "the Materials Project"}, {"formula": "Sn", "share_of_atoms": 0.217}], "energy_above_that_mixture_meV_per_atom": 60}, "notes_on_the_results": {"notes": ["Another structure of this formula, one built by analogy with a form of SrZn₂Sn₂, in space group P2_1/m, lies 4 meV per atom below the crystal, which counts as a tie, and has nearly the same volume.", "The relaxed crystal is itself among the listed phases, one built by analogy with a form of BaZn₂Sn₂.", "No lower state came from starting with parallel spins.", "It has no gap, as the valence and conduction bands overlap, by at least 0.63 eV.", "With spin–orbit coupling it has no gap, as the valence and conduction bands overlap by at least 0.73 eV. Without it there is none, as they overlap by at least 0.63 eV. The two overlaps come from different k-points, so a change in them needn't all be the coupling's."]}, "run_times": {"relaxation_and_ground_state": ["The learned potential PET-MAD, first guess at the structure, which DFT may not use (10 atoms): 27 s on 4 vCPUs (AMD EPYC).", "r²SCAN single point, 5 runs (10 atoms): from 8 s (36 k-points, spin-polarised) to 23 s (384 k-points) on 4 vCPUs (Intel Xeon), summing to 76 s.", "r²SCAN relaxation, 2 runs (10 atoms): 11 s (192 k-points, 6 steps) and 12 s (384 k-points, 5 steps) on 16 vCPUs (Intel Xeon).", "r²SCAN single point with band energies, 2 runs (10 atoms, 196 k-points): 16 s (bands at 93 k-points) and 22 s (bands at 331 k-points) on 16 vCPUs (Intel Xeon).", "r²SCAN single point with band energies, 2 runs (10 atoms, 196 k-points): 24 s (bands at 49 k-points) and 28 s (bands at 66 k-points) on 4 vCPUs (Intel Xeon).", "r²SCAN single point with density of states (10 atoms, 147 k-points, 1,176-point k-mesh for the density of states): 16 s on 16 vCPUs (Intel Xeon).", "r²SCAN+SOC single point with density of states (10 atoms, 147 k-points, 1,176-point k-mesh for the density of states): 46 s on 16 vCPUs (Intel Xeon).", "r²SCAN+SOC single point with band energies (10 atoms, 147 k-points, bands at 12 k-points): 18 s on 16 vCPUs (Intel Xeon).", "Together these used 48 vCPU-minutes."]}}